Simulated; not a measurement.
{"formula": "Ca2CmTaO6", "space_group": "Pc", "property": "band gap", "method": {"name": "HSE06, without phonons or spin–orbit coupling, but for the values that name the coupling", "program": "dft", "known_error": "We have no test on such magnets, and in our tests on four magnetic dioxides of actinides HSE06 missed the measured gap by 0.3 eV on average."}, "notes": ["The least direct gap is taken within one spin.", "That is with the moments along c, and is only an estimate, since a magnet's band edges may be other states in the two methods.", "Coordinates of k are in the reciprocal axes of the conventional cell.", "The remaining notes are on the crystal's structure and ground state.", "Nearly all the compounds of Cm from which the hull is built are copies of like elements' compounds, so a missing competing phase is likelier than usual.", "r²SCAN can choose the wrong magnetic order, or give one to a crystal that really has none."], "caution": "The crystal's structure or ground state is in some doubt; see the notes after the results.", "values": {"band_gap_eV": 5.41, "gap_type": "between opposite spins", "valence_top_at": "zone-boundary point k = (0.5, 0, 0)", "conduction_bottom_at": "Γ", "least_direct_gap_eV": 5.71, "least_direct_gap_at": "zone-boundary point k = (0.5, 0, 0)", "band_gap_with_spin_orbit_eV": 4.86}, "structure": {"cell": {"a": 5.592, "b": 5.879, "c": 9.828, "beta": 124.34}, "sites": [["Ca", "2a", 0, 0.1953, 0], ["Ca", "2a", 0.2295, 0.2463, 0.7463], ["Cm", "2a", 0.4567, 0.3099, 0.4905], ["Ta", "2a", 0.7294, 0.2471, 0.2452], ["O", "2a", 0.0807, 0.0734, 0.3046], ["O", "2a", 0.3904, 0.428, 0.1938], ["O", "2a", 0.4944, 0.0392, 0.6741], ["O", "2a", 0.6207, 0.3049, 0.0179], ["O", "2a", 0.8325, 0.1909, 0.4751], ["O", "2a", 0.9812, 0.4741, 0.8209]], "relaxed_in": "r²SCAN", "starting_structure": "a guess, made by putting other elements into another crystal's structure, with its cell estimated from like compounds, by learned potentials and a fit to DFT's volumes"}, "ground_state": {"method": "r²SCAN", "program": "dft", "energy_above_hull_meV_per_atom": 0, "band_gap_eV": 3.82, "band_gap_with_spin_orbit_eV": 3.27, "magnetic_order": "ferromagnetic", "kind_of_order_is_decided_in_this_method": false}, "notes_on_the_results": {"notes": ["The valence top is in the majority spin, and the conduction bottom in the other.", "The gap with spin–orbit coupling is HSE06's, less the 0.55 eV that the coupling takes from the gap in r²SCAN on this structure.", "The remaining notes are on the crystal's structure and ground state.", "The magnetic order is undecided, since the lowest states are too close to rank with confidence.", "The gap depends on the order: in r²SCAN and on the same k-points, another state, with opposed spins and no net moment, has a gap that is 0.20 eV wider."]}, "run_times": {"this_property": ["HSE06 single point with band energies (20 atoms, 24 k-points, bands at 8 k-points, spin-polarised): 6.2 min on 16 vCPUs (Intel Xeon)."]}}